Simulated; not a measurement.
{"formula": "Ag2PO4", "space_group": "Fddd", "property": "surface energy and work function", "of": {"face": "(1 1 1)", "termination": "Ag, with O at 0.68 Å beneath it as cut"}, "method": {"name": "r²SCAN on a slab", "program": "dft", "known_error": "In our r²SCAN tests on four faces of Fe and Ni, work functions were 0.25 to 1.0 eV too low, and Fe's mean surface energy matched measurement; other magnets' are untested."}, "notes": ["The slab was started in the crystal's magnetic order, and no other was tried at the face.", "The surface stress is rough: in our test on one face of a metal, it went from 0.8 to 1.9 N/m with the mesh and the thickness.", "The cut breaks 15.5 Ag–O (2.19 to 2.42 Å) bonds per nm², for the two new faces together.", "The slab is bare and stoichiometric. A learned potential (PET-OMat) chose its cut and starting positions, from which r²SCAN relaxed it. A reconstruction may have been missed, and no other thickness was tried.", "The remaining notes are on the crystal's structure and ground state.", "Without a U, r²SCAN can turn an insulating oxide or halide with moments into a metal.", "r²SCAN can give a metal moments that are too large, or that the real one lacks, and can choose the wrong order."], "caution": "Some of these results are doubtful; see the notes after them.", "values": {"surface_energy_J_per_m2": 0.38, "work_function_eV": 6.05, "tensile_surface_stress_averaged_over_directions_N_per_m": 1.0, "outer_atoms_move_out_from_slab_middle_A": {"Ag": -0.55}}, "structure": {"origin_choice": 2, "cell": {"a": 5.705, "b": 10.519, "c": 11.965}, "sites": [["Ag", "16f", 0.125, 0.4369, 0.125], ["P", "8a", 0.125, 0.125, 0.125], ["O", "32h", 0.0272, 0.2873, 0.4493]], "relaxed_in": "r²SCAN", "starting_structure": "a guess, made by putting other elements into another crystal's structure, and relaxing or resizing it with learned potentials", "slab": {"atoms": 42, "thickness_A": 13.9, "surface_cell": {"a": 5.98, "b": 6.63, "gamma": 78.2}}}, "ground_state": {"method": "r²SCAN", "program": "dft", "energy_above_hull_meV_per_atom": 0, "magnetic_order": "ferromagnetic"}, "notes_on_the_results": {"notes": ["The atoms of so soft a crystal can stay where the learned potential left them, with forces under the limit, so the outer atoms' moves are unsure."]}, "run_times": {"this_property": ["The learned potential PET-OMat, first guess at the structure, which DFT may not use (14 atoms): 10 s on 4 vCPUs (Intel Xeon).", "The learned potential PET-OMat, screening and relaxations of candidate slabs, 4 runs: from 55 s (at most 96 atoms, 1 face) to 8.3 min (at most 96 atoms, 12 faces) on 16 vCPUs, summing to 14 min.", "r²SCAN relaxation in a fixed cell, 4 runs (spin-polarised, cell with vacuum): from 54 s (28 atoms, 42 k-points, 5 steps) to 6.6 min (42 atoms, 42 k-points, 7 steps) on 16 vCPUs, summing to 12 min.", "r²SCAN single point, 6 runs (spin-polarised): from 42 s (14 atoms, 1,170 k-points) to 4.9 min (42 atoms, 90 k-points, cell with vacuum) on 16 vCPUs, summing to 11 min.", "Together these used 9.8 vCPU-hours.", "These runs were for 3 cuts of its faces together."]}}